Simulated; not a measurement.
{"fragment": "Hf(HCl)CpNCl2", "formula": "HfC5H6NCl3", "abbreviations": {"Cp": "cyclopentadienyl, C5H5"}, "face": "HfN(100)", "about": "Part of a network of reactions for the thermal atomic layer deposition of HfN on itself. The slab was cut from the crystal at rev-vdW-DF2's lattice (a = 4.529 Å), and is 6.9 Å thick, with its lowest 50% of atoms held and Hf and N outermost. In rev-vdW-DF2 it had the lowest surface energy of 6 endings with the film's own formula, of 6 low-index faces that aren't polar, each in its smallest cell. In rev-vdW-DF2's tests of this slab with Cl, CO and an adatom, a finer k-mesh than the energies' moved an energy of adsorption by up to 0.02 eV (1.1%), a wider cell (where the site was the same) by 0.01 eV (0.6%), and more held layers by 0.07 eV (3.0%), where the percentages are of those energies' mean size. Its low work function can bring the program's warning of density in the vacuum, but 7.5 Å more vacuum moved the energies of NH₃, NH₂ and Br by at most 0.001 eV (0.1% of their binding). Vibrations are taken on a rigid slab, so by the reduced mass the stretch of a bond to one of its N, other than H's, can be a quarter or more too low.", "method": "Plane-wave PAW DFT. rev-vdW-DF2 made the structures and vibrations, from starts that learned potentials proposed, and r²SCAN+rVV10, optB88-vdW and RPBE are single points on those structures. optB88-vdW is close kin to rev-vdW-DF2, so their agreement shows little, and RPBE has no dispersion, so it binds large fragments too weakly. A star marks what is adsorbed. Each fragment is alone in its cell on a clean face, where a film that grows is crowded and rough. Energies are electronic, with no zero-point energy unless they say so. The slab is Hf60N60, with its lowest 60 atoms held, in a cell of 1.54 nm² by 27.5 Å, with a dipole correction. Its k-mesh is 2×2 shifted for structures and 3×3 shifted for energies, which are extrapolated from a Gaussian smearing of 0.2 eV. Each energy had a search for lower electronic states. rev-vdW-DF2's also tested for a magnet, and the other methods have spin only where it found one. Free molecules and solids were relaxed in rev-vdW-DF2 too, in cells and meshes of their own, and each method has one cutoff for them and the slab. Atoms count as bonded within 1.22 times the sum of their covalent radii plus 0.1 Å, and hollows of different stacking aren't told apart. Wavenumbers are with the slab held still, so by the reduced mass the stretch of a bond to one of its atoms is too low, by up to about half where that atom is much the lighter.", "search": "The learned potential PET-MAD relaxed 112 starts, which were made by docking it at random sites. It then tried 96 changes to the lowest. Another learned potential relaxed 144 more starts. DFT relaxed 6 of the proposed structures. Its state came from none of those searches' starts, but from a second search or a saddle's descent.", "known_errors": ["Against 9 binding energies of H, O and small molecules on Ru, Rh and Ir, derived from measurements, the mean absolute error was 0.33 eV (29% of the mean size) in rev-vdW-DF2, 0.49 (43%) in r²SCAN+rVV10, 0.33 (29%) in optB88-vdW and 0.29 (25%) in RPBE. In rev-vdW-DF2, all of them were too strong. RPBE's error is mostly that of NH₃ and two alkanes, which it binds too weakly or not at all. In rev-vdW-DF2, 7 differences between them of over 0.2 eV (0.61 on average) were 25% off, and 100% had the right sign. So rev-vdW-DF2 missed our pass mark (0.2 eV and 25%, with differences under 50% off and 85% right in sign). Trends between faces are barely tested. No measured case had a halogen, a precursor or a large ligand, or was on Mo or a compound.", "In all 26 whole reactions that were checked against tabulated enthalpies (of metal halides, carbonyls and RuO₄), all four methods put the way from the gaseous precursor to the film too far uphill, by a mean 1.6 to 1.9 eV a molecule (47% to 57% of the mean size). Their spread doesn't show this error, and how it's shared among the steps is unknown.", "A random 75 early fragments were searched again, about three times as hard and from another seed. In rev-vdW-DF2 that found a state over 0.1 eV lower (3% of a mean formation energy) in 6 of them, by at most 0.8 eV. The larger ones among them had had about 50 to 65 starts on PET-MAD, where later ones have 112."], "first_starts_that_became_something_else_on_PET-MAD": {"HfCpNCl2* + HCl*": 34, "HfCpNCl3* + H*": 13, "Hf(cyclo[CH(N)CHCHCHCH])Cl2* + HCl*": 11, "HfCp(NH)Cl2* + Cl*": 10, "others": 39}, "formation_energy_eV": {"reaction": "Hf(solid) + 5 CH4(g) + 3 HCl(g) + NH3(g) → Hf(HCl)CpNCl2* + 10 H2(g)", "rev-vdW-DF2": -1.92, "r²SCAN+rVV10": -2.32, "optB88-vdW": -2.56, "RPBE": 1.29, "range": "3.85 eV, 190% of their mean size (0.64 eV without RPBE)", "signs": "differ, but only by RPBE's"}, "in_rev-vdW-DF2": {"bonded": "Hf to 4 Hf and 1 N; C to 1 Hf (×3); Cl to 1 Hf (×2); N to 1 Hf", "bonds_to_the_slab_Å": {"Hf1–N(s)": [2.21], "Hf1–Hf(s)": [3.01, 3.1, 3.42, 3.42], "C6–Hf(s)": [2.82], "C8–Hf(s)": [2.38], "C10–Hf(s)": [2.75], "Cl14–Hf(s)": [2.58], "Cl15–Hf(s)": [2.66], "N16–Hf(s)": [1.98]}, "own_bonds_Å": {"C2–C4": 1.42, "C4–C6": 1.42, "Hf1–C8": 2.53, "C6–C8": 1.49, "Hf1–H9": 2.12, "C8–H9": 1.15, "C2–C10": 1.42, "C8–C10": 1.49, "Hf1–Cl12": 2.88, "Cl12–H13": 1.32, "Hf1–Cl14": 2.59, "Hf1–Cl15": 2.77, "Hf1–N16": 1.89}, "bader_charge_e": -1.92, "bader_charges_e": {"Hf1": 1.98, "C2": -0.13, "C4": -0.12, "C6": -0.2, "C8": -0.41, "C10": -0.2, "Cl12": -0.32, "Cl14": -0.72, "Cl15": -0.75, "N16": -1.42}, "work_function_eV": {"clean": 2.87, "with_it": 3.3}, "d_band_centre_of_the_bonded_atoms_when_clean_eV": 1.44, "largest_move_of_a_slab_atom_Å": 0.37, "wavenumbers_cm-1": "46 59 76 81 85 97 109 112 145 159 165 181 185 186 209 221 241 246 297 321 413 565 604 611 685 690 727 753 791 792 834 891 900 1018 1036 1044 1119 1144 1229 1351 1366 1384 2432 2550 3068 3072 3085 3100", "poses_and_their_eV_above_it_on_the_structures_mesh": [["Hf to 4 Hf and 1 N; C to 1 Hf (×3); Cl to 1 Hf (×2); N to 1 Hf", 0.0], ["Hf to 1 Hf; C to 1 Hf (×2); Cl to 1 Hf; N to 1 Hf", 1.69], ["Hf to 1 Hf; C to 1 Hf; H to 1 Hf; Cl to 1 Hf; N to 1 Hf", 1.77]], "structure_Å": "Hf1 0.00 0.00 2.26; C2 1.95 4.41 2.54; H3 1.84 5.48 2.75; C4 3.17 3.68 2.57; H5 4.15 4.11 2.78; C6 2.89 2.31 2.40; H7 3.58 1.49 2.64; C8 1.41 2.10 2.35; H9 1.03 1.54 3.28; C10 0.88 3.50 2.35; H11 -0.17 3.69 2.58; Cl12 0.31 -0.39 5.09; H13 1.32 -1.08 4.63; Cl14 -1.08 -2.33 2.54; Cl15 2.37 -1.40 2.59; N16 -1.63 0.95 2.17; Hf(s) -1.16 -2.26 -0.03; Hf(s) 1.24 1.74 0.00; Hf(s) 2.04 -1.47 -0.05; Hf(s) -1.99 0.97 0.22; N(s) 0.03 -0.27 0.07; Hf(s) 4.26 2.47 -0.06; Hf(s) 0.45 4.76 -0.05"}, "doubts": ["Some of these results are doubtful; see the notes after them."], "notes_on_the_results": {"doubts": ["It has a ring that lies on the slab, and holds its Hf by only one carbon, so it's well on the way to splitting.", "In DFT 3 of its 6 starts didn't stay whole, and the lowest of those became HfNCl3* + CpH*, so this minimum may be a high and short-lived one, whose energy is no guide to how strongly the face binds it."]}, "run_times": ["a search for a fragment's poses with the learned potential PET-MAD (136 atoms): 1,181 s on 16 vCPUs (Intel Xeon).", "relaxations with a learned potential, and not DFT (136 atoms): 17 s on one shared H100.", "rev-vdW-DF2 relaxation of a slab, 7 runs (120 to 136 atoms): 125 to 5,768 s each on 16 vCPUs (AMD EPYC, Intel Xeon).", "a run of the DFT code that needed more memory, 2 runs (120 to 136 atoms): 333 to 345 s each on 16 vCPUs (AMD EPYC).", "rev-vdW-DF2 single point on a slab, with a search for lower electronic states, 2 runs (120 to 136 atoms): 931 to 1,102 s each on 32 vCPUs (Intel Xeon).", "r²SCAN+rVV10 single point on a slab, with a search for lower electronic states, 2 runs (120 to 136 atoms): 622 to 994 s each on 16 vCPUs (AMD EPYC, Intel Xeon).", "optB88-vdW single point on a slab, with a search for lower electronic states, 2 runs (120 to 136 atoms): 323 to 362 s each on 16 vCPUs (Intel Xeon).", "RPBE single point on a slab, with a search for lower electronic states, 2 runs (120 to 136 atoms): 226 to 700 s each on 16 vCPUs (Intel Xeon).", "rev-vdW-DF2 single point on a slab, with a search for lower electronic states (120 atoms): 122 s on 16 vCPUs (AMD EPYC).", "rev-vdW-DF2 force constants of an adsorbate by finite differences in the DFT code, 3 runs (136 atoms): 1,425 to 5,710 s each on 16 vCPUs (AMD EPYC, Intel Xeon)."]}